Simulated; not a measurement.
{"formula": "Fr2LiMnH6", "space_group": "P-3m1", "property": "magnetic ordering temperature, exchange couplings and magnons", "method": {"name": "r²SCAN fit to collinear orders' energies, with a classical Monte Carlo", "program": "The DFT code and UppASD 6.0.2", "known_error": "On insulators in our tests, it came within a quarter of the measured ordering temperature for 8 of 17, and was mostly too high."}, "notes": ["These values belong to the calculated collinear order, which may well not be the real one, and another order would have others.", "The couplings are from the energies of collinear orders, with the relaxed crystal held. 12 runs were made, in cells of up to 40 atoms. The k-meshes have 36 to 75 points.", "The model leaves out anisotropy, which can hold a collinear order against a small gain.", "The Curie–Weiss temperature is much rougher than an ordering temperature, and can have the wrong sign where couplings compete.", "A coupling's neighbours are the number of such pairs that an atom of its first site has, on average.", "With the same couplings, quantum spins S would have mean-field and Curie–Weiss temperatures (S + 1)/S times as large as these classical ones.", "For Cr, Mn, Fe and Ni, r²SCAN's couplings are about 1.2 to 2.2 times too strong (judging by Alaei et al., arXiv:2504.15764). Classical spins order too low, which partly hides that in the temperature.", "The values leave out spin–orbit coupling.", "The remaining notes are on the crystal's structure and ground state.", "Nearly all the compounds of Fr from which the hull is built are copies of like elements' compounds, so a missing competing phase is likelier than usual.", "r²SCAN can choose the wrong magnetic order, or give one to a crystal that really has none."], "caution": "Some of these results are doubtful; see the notes after them.", "values": {"neel_temperature_K": null, "mean_field_temperature_K": null, "curie_weiss_temperature_K": -1.6, "model_keeps_the_order": false, "magnon_bandwidth_meV": null, "mean_spins_with_what_they_induce_μB": {"Mn": 2.0}, "chief_couplings": [{"pair": "Mn–Mn", "distance_Å": 4.93, "neighbours": 2, "spins": "parallel", "J_meV": 0.08}, {"pair": "Mn–Mn", "distance_Å": 6.34, "neighbours": 6, "spins": "67% opposed", "J_meV": 0.0}, {"pair": "Mn–Mn", "distance_Å": 8.03, "neighbours": 12, "spins": "67% opposed", "J_meV": -0.05}]}, "structure": {"cell": {"a": 6.339, "c": 4.928}, "sites": [["Fr", "2d", "1/3", "2/3", 0.2356], ["Li", "1a", 0, 0, 0], ["Mn", "1b", 0, 0, 0.5], ["H", "6i", 0.1223, 0.8777, 0.7019]], "relaxed_in": "r²SCAN", "starting_structure": "a guess, made by putting other elements into another crystal's structure, with its cell estimated from like compounds, by learned potentials and a fit to DFT's volumes"}, "ground_state": {"method": "r²SCAN", "program": "dft", "energy_above_hull_meV_per_atom": 0, "magnetic_order": "antiferromagnetic", "kind_of_order_is_decided_in_this_method": false}, "notes_on_the_results": {"notes": ["They are fitted to E = −Σ J e·e over pairs of unit vectors, so a positive J favours parallel spins. There are 3 couplings, out to 8.0 Å, which take in those of longer bonds. The fit misses the energies by 0.00 meV per spin, where those energies span 0.44 meV per spin. One of the orders lies 0.05 meV per spin below the calculated order.", "All of one atom's couplings add up to: Mn +0.34 meV. In such a sum each counts as positive where it favours this order. In the model, parallel spins lie 0.38 meV per spin above this order, with the structure held.", "Cooled in UppASD, the model ends in another collinear order, 0.05 meV per spin below this order. That gain is 23.6% of the cooled state's energy. In that state the Mn–Mn pairs at 4.93 Å that are parallel in this order have a mean cosine of −1.00, and the Mn–Mn pairs at 8.03 Å that are parallel in this order have a mean cosine of −1.00.", "In a classical Monte Carlo (UppASD) the cooled state orders at 1.2 K, against 1.7 K in mean field. Since that state isn't the collinear order that was calculated, neither of its temperatures is given as a value. The order's stiffness depends on distant couplings, which stand in for all longer ones, so the Monte Carlo's figure is rough.", "The remaining notes are on the crystal's structure and ground state.", "The magnetic order is undecided, since the lowest states are too close to rank with confidence.", "The gap depends on the order: in r²SCAN and on the same k-points, another state, with a net moment of 2.0 μB per formula unit, has a gap that is 0.06 eV narrower.", "A non-collinear magnetic order, of which none was calculated, is likely to be lower.", "Without a U, the gap in r²SCAN of a compound with moments on an open d shell can be several times too narrow."]}, "run_times": {"this_property": ["r²SCAN single point, 10 runs (spin-polarised): from 17 s (20 atoms, 60 k-points) to 1.7 min (40 atoms, 36 k-points) on 16 vCPUs (Intel Xeon), summing to 10 min.", "r²SCAN single point, 2 runs (20 atoms, 75 k-points, spin-polarised): 24 to 27 s each on 4 vCPUs (AMD EPYC).", "UppASD, classical Heisenberg Monte Carlo temperature scan with the model's ground state (2 spins and 20 couplings per cell, supercells of some thousands of spins): 41 s on 16 vCPUs (AMD EPYC).", "Together these used 2.9 vCPU-hours."]}}